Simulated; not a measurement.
{"formula": "Cu7Ga", "space_group": "Fm-3m", "property": "optical response and colour of a metal", "method": {"name": "r²SCAN", "program": "dft", "known_error": "In our tests on 21 metals, its reflectance near 633 nm missed the measured one by 4 percentage points in the median, but by 19 to 28 in copper, TiN and AuAl₂, and in an earlier test by 38 in VN."}, "notes": ["The spectrum is that of independent particles, without local fields or spin–orbit coupling. The free electrons' damping isn't calculated, but taken as 0.1 eV. The transitions between bands are smeared by 0.1 eV, and their lifetimes, which would smooth peaks and dips, are left out.", "A reflectance is a flat surface's at normal incidence, and the colour is that of its mirror reflection in daylight. They and ε are means over polarisations. The film is free-standing and has that mean ε, and the sunlight is AM1.5G. The sphere is far smaller than the wavelength, and a value for a range is a mean over photon energy. The dip is the lowest clear local minimum from 390 to 750 nm, and its place is only rough.", "r²SCAN puts the filled d bands of Cu too high, so any transitions from them begin too low, in a true metal by some tenths of an eV.", "The lowest plasmon is taken as the first energy at which ε₁ rises through zero with an ε₂ under 2, or under 5 if that zero is sharp. The strongest peak of energy loss can lie far higher. Over 8 eV ε₁ often grazes zero, so the plasmon can be many eV wide, and another zero could have counted. Its energy hasn't been tested against measurement."], "structure": {"cell": {"a": 7.226}, "sites": [["Cu", "4a", 0, 0, 0], ["Cu", "24d", 0, 0.25, 0.25], ["Ga", "4b", 0.5, 0.5, 0.5]], "relaxed_in": "r²SCAN", "starting_structure": "a calculated one from the Alexandria database"}, "values": {"unscreened_plasma_energy_of_free_electrons_eV": 7.77, "lowest_plasmon_eV": 11.06, "interband_onset_eV": null, "reflectance_percent": {"450 nm": 50, "550 nm": 66, "633 nm": 77, "650 nm": 80}, "permittivity_at_633_nm": {"ε1": -12, "ε2": 7.1}, "dip_in_reflectance": {"wavelength_nm": 440, "reflectance_percent": 48}, "interband_ε2": {"0.5 eV": 72, "0.75 eV": 55, "1 eV": 17, "1.25 eV": 9.2, "1.5 eV": 6.5, "2 eV": 6.7, "3 eV": 10, "5 eV": 6.4}, "plasmonic_quality_−ε1/ε2_at_633_nm": 1.7, "colour_CIELAB": {"L*": 85, "a*": 2, "b*": 13, "C*": 14}, "sunlight_absorbed_by_an_opaque_piece_percent": 21, "daylight_through_a_10_nm_film_percent": 40, "absorption_of_a_small_sphere_in_water_um2_per_um3": {"400 to 700 nm": 24, "700 to 1350 nm": 1.4}, "mean_interband_ε2_from_800_to_2500_nm": 30}, "ground_state": {"method": "r²SCAN", "program": "dft", "energy_above_hull_meV_per_atom": 3, "magnetic_order": "none"}, "notes_on_the_results": {"notes": ["With the transitions between bands, the lowest plasmon lies at 11.06 eV, where the mean ε₁ rises through zero and ε₂, with the free electrons' part, is 1.8.", "Up to 8 eV, the mean ε₂ of the transitions between bands has a local peak of 10 at 3.0 eV. It is already over 1 at 0.3 eV, the lowest energy that is looked at, so no onset is given. A clear window, in which it stays under 1 just above the plasmon, is looked for only where the plasmon lies under 5 eV.", "Between 0.5 and 5 eV, a small sphere of it in water absorbs with its most prominent peak at 2.72 eV, where its cross-section for each volume is 35 μm² per μm³ and ε is −3.9 + 8.2i. By 5 eV that cross-section has risen further, to 74. The sphere's plasmon needs ε₁ near −3.5 and a small ε₂."]}, "run_times": {"this_property": ["r²SCAN single point with independent-particle optics (8 atoms, 9×9×9 k-mesh, 31 empty bands, k·p interpolation between the k-points): 3.7 min on 4 vCPUs (Intel Xeon 6975P-C)."]}}